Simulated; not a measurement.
{"formula": "Fr2KCu2Cl6", "space_group": "C2/m", "property": "plasma frequency and Fermi velocity", "method": {"name": "r²SCAN+rVV10", "program": "The DFT code and BoltzTraP2 26.3.1", "known_error": "In our tests on 28 metals, its plasma frequencies missed the measured ones by 13% in the median and were mostly too high, most of all in the magnets Fe and FeSn, at 1.7 and 2.6 times the measured."}, "notes": ["BoltzTraP2 interpolated the bands from 473 irreducible k-points. The sums over the Fermi surface are at 300 K, without spin–orbit coupling. The plasma frequency is Drude's, unscreened. All electrons are taken to have one mean free path λ, which isn't calculated. Correlations that make electrons heavier are left out.", "These are the figures of the magnetic order that is given, and can change much with that order.", "The remaining notes are on the crystal's structure and ground state.", "Nearly all the compounds of Fr from which the hull is built are copies of like elements' compounds, so a missing competing phase is likelier than usual.", "r²SCAN binds monovalent Cu in halides too weakly against divalent Cu and the metal, by 0.3 to 0.5 eV for each Cu atom in our tests against measurement. So it makes the real CuCl, CuBr and CuI unstable, and halides with less Cu too stable.", "Without a U, r²SCAN+rVV10 can turn an insulating oxide or halide with moments into a metal.", "r²SCAN+rVV10 can give a metal moments that are too large, or that the real one lacks, and can choose the wrong order."], "caution": "Some of these results are doubtful; see the notes after them.", "values": {"plasma_frequency_eV": 0.63, "rms_fermi_velocity_1e5_m_per_s": 0.78, "resistivity_times_mean_free_path_1e-16_ohm_m2": 105, "lowest_plasma_frequency_eV": 0.11, "highest_plasma_frequency_eV": 1.05, "resistivity_times_mean_free_path_along_best_axis_1e-16_ohm_m2": 38.7, "resistivity_times_mean_free_path_along_worst_axis_1e-16_ohm_m2": null, "spin_polarisation_of_current_percent": -100}, "structure": {"cell": {"a": 13.26, "b": 7.385, "c": 8.044, "beta": 117.91}, "sites": [["Fr", "4i", 0.2239, 0, 0.7121], ["K", "2a", 0, 0, 0], ["Cu", "4i", 0.4424, 0, 0.302], ["Cl", "4i", 0.2579, 0, 0.1975], ["Cl", "8j", 0.0428, 0.26, 0.3134]], "relaxed_in": "r²SCAN+rVV10", "starting_structure": "a guess, made by putting other elements into another crystal's structure, with its cell estimated from like compounds, by learned potentials and a fit to DFT's volumes"}, "ground_state": {"method": "r²SCAN+rVV10", "program": "dft", "energy_above_hull_meV_per_atom": 40, "magnetic_order": "ferromagnetic", "kind_of_order_is_decided_in_this_method": false}, "notes_on_the_results": {"notes": ["The plasma frequency is 1.05 eV along b, 0.26 at 5° from a and 0.11 at 5° from the normal to the ab plane, with a root mean square of 0.63.", "The resistivity times λ is 38.7 × 10⁻¹⁶ Ω m² along b, 460 at 8° from a and 1700 at 8° from the normal to the ab plane, with a harmonic mean of 105. A product of over 999 isn't given as a value, since it is only rough, and the k-mesh's noise can make it far too low.", "The mean plasma frequency is 0.00 eV for the majority spin and 0.63 eV for the minority spin, which add in squares. In these sums the two spins have 0.00 and 0.78 states per eV and atom. With one relaxation time, the current's spin polarisation is 100%, in favour of the minority spin.", "A plasma frequency under 0.2 eV may be mostly the k-mesh's noise.", "Its free electrons move almost only along one direction. Such a metal often opens a gap by a Peierls distortion, which needs a larger cell or less symmetry than the relaxation allows.", "The remaining notes are on the crystal's structure and ground state.", "The crystal's relaxation moved far from the starting structure.", "The magnetic order is undecided, since the lowest states are too close to rank with confidence.", "The ground state's Fermi level lies about 0.2 eV above a gap of about 0.5 eV, with 1 electron between them for every 11 atoms, and about 0.2 eV below a gap of about 3.2 eV, with 1 hole between them for every 11 atoms."]}, "run_times": {"this_property": ["r²SCAN+rVV10 single point with band energies, 5 runs (11 atoms, 288 k-points, spin-polarised): from 2.2 min (bands at 168 k-points) to 3.2 min (bands at 473 k-points) on 16 vCPUs (Intel Xeon), summing to 14 min.", "BoltzTraP2, band interpolation and Boltzmann transport, 3 runs (11 atoms, 2 bands): from 2 s (72 irreducible k-points) to 3 s (168 irreducible k-points) on 4 vCPUs (AMD EPYC), summing to 7 s.", "Together these used 3.7 vCPU-hours."]}}